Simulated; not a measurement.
{"formula": "Zr13Ti2", "space_group": "P-1", "property": "plasma frequency and Fermi velocity", "method": {"name": "r²SCAN", "program": "The DFT code and BoltzTraP2 26.3.1", "known_error": "In our tests on 28 metals, its plasma frequencies missed the measured ones by 13% in the median and were mostly too high, most of all in the magnets Fe and FeSn, at 1.7 and 2.6 times the measured."}, "notes": ["BoltzTraP2 interpolated the bands from 14042 irreducible k-points. The sums over the Fermi surface are at 300 K, without spin–orbit coupling. The plasma frequency is Drude's, unscreened. All electrons are taken to have one mean free path λ, which isn't calculated. Correlations that make electrons heavier are left out."], "values": {"plasma_frequency_eV": 3.05, "rms_fermi_velocity_1e5_m_per_s": 3.02, "resistivity_times_mean_free_path_1e-16_ohm_m2": 17.2, "lowest_plasma_frequency_eV": 2.88, "highest_plasma_frequency_eV": 3.28, "resistivity_times_mean_free_path_along_best_axis_1e-16_ohm_m2": 14.8, "resistivity_times_mean_free_path_along_worst_axis_1e-16_ohm_m2": 20.1}, "structure": {"cell": {"a": 5.886, "b": 7.981, "c": 8.004, "alpha": 65.32, "beta": 81.16, "gamma": 81.31}, "sites": [["Zr", "1a", 0, 0, 0], ["Zr", "2i", 0.0983, 0.4358, 0.7567], ["Zr", "2i", 0.1968, 0.1977, 0.2044], ["Zr", "2i", 0.29, 0.9682, 0.6284], ["Zr", "2i", 0.2975, 0.6323, 0.9667], ["Zr", "2i", 0.3973, 0.3995, 0.4025], ["Zr", "2i", 0.4927, 0.8334, 0.1711], ["Ti", "2i", 0.1, 0.767, 0.4329]], "relaxed_in": "r²SCAN", "starting_structure": "a calculated one from the Alexandria database"}, "ground_state": {"method": "r²SCAN", "program": "dft", "energy_above_hull_meV_per_atom": 19, "magnetic_order": "none"}, "notes_on_the_results": {"notes": ["The plasma frequency is 3.28 eV at 4° from [01−1], 2.98 at 5° from the normal to the bc plane and 2.88 at 3° from [011], with a root mean square of 3.05. On their own k-mesh, these sums have 0.87 states per eV and atom at the Fermi level.", "The resistivity times λ is 14.8 × 10⁻¹⁶ Ω m² at 2° from [01−1], 17.5 at 15° from the normal to the bc plane and 20.1 at 7° from [111], with a harmonic mean of 17.2."]}, "run_times": {"this_property": ["r²SCAN single point with band energies, 31 runs (15 atoms, 140 k-points): from 26 s (bands at 122 k-points) to 98 s (bands at 1,080 k-points) on 16 vCPUs, summing to 35 min.", "BoltzTraP2, band interpolation and Boltzmann transport, 4 runs (15 atoms): from 3 s (13 bands, 122 irreducible k-points) to 26 s (14 bands, 2,312 irreducible k-points) on 4 vCPUs (AMD EPYC), summing to 37 s.", "BoltzTraP2, band interpolation and Boltzmann transport, 2 runs (15 atoms, 14 bands): 1.9 min (6,511 irreducible k-points) and 9.2 min (14,042 irreducible k-points) on 32 vCPUs.", "Together these used 15 vCPU-hours."]}}